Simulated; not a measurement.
{"formula": "Sr2Sb2S5", "space_group": "Ima2", "property": "relaxed structure and formation energy", "method": {"name": "r²SCAN+rVV10", "program": "dft"}, "notes": ["A learned potential took the relaxation's first steps, and DFT finished it. No distortion of lower symmetry was looked for, except any that an order of spins or orbitals brings, so the crystal may be unstable against one.", "The values with spin–orbit coupling rest on a further run, with no atom moved. All the others leave it out.", "The hull is built from a list of measured and predicted phases of these elements, in the same method. Most of those were relaxed by a learned potential and then loosely by DFT, which in a few left the potential's cell as it was.", "A label such as Sb1 counts that element's sites, in the structure's order.", "The formation energy is relative to fcc Sr (ferromagnetic in r²SCAN+rVV10, unlike the real metal; the moments lower that metal by about 8 meV per Sr atom), rhombohedral Sb and orthorhombic S₈.", "Without spin–orbit coupling, a narrow gap in r²SCAN+rVV10 of a compound of Sb, Te, Hg or Tl can be too wide as well as too narrow."], "structure": {"cell": {"a": 17.607, "b": 7.479, "c": 7.547}, "sites": [["Sr", "8c", 0.1124, 0.0017, 0], ["Sb", "4a", 0, 0, 0.4792], ["Sb", "4b", 0.25, 0.4989, 0.0554], ["S", "4b", 0.25, 0.7038, 0.4336], ["S", "8c", 0.0305, 0.7245, 0.208], ["S", "8c", 0.1462, 0.1292, 0.3766]], "relaxed_in": "r²SCAN+rVV10", "before_relaxation": {"source": "a calculated one from the Alexandria database", "space_group": "Ima2", "cell": {"a": 17.969, "b": 7.473, "c": 7.668}, "sites": [["Sr", "8c", 0.1121, 0.0012, 0], ["Sb", "4a", 0, 0, 0.4763], ["Sb", "4b", 0.25, 0.5036, 0.0463], ["S", "4b", 0.25, 0.6953, 0.423], ["S", "8c", 0.0291, 0.7279, 0.2066], ["S", "8c", 0.1451, 0.1267, 0.3734]]}}, "values": {"formation_energy_eV_per_atom": -1.198, "energy_above_hull_meV_per_atom": 115, "cohesive_energy_eV_per_atom": 3.96, "band_gap_eV": 0.86, "gap_is_direct": false, "least_direct_gap_eV": 0.96, "density_g_per_cm3": 3.87, "volume_Å3_per_atom": 27.6, "magnetic_order": "none", "formation_energy_with_spin_orbit_eV_per_atom": -1.193, "band_gap_with_spin_orbit_eV": 0.8, "least_direct_gap_with_spin_orbit_eV": 0.81, "dimensions_of_bonding": 3, "is_polar": true, "nearest_neighbours_Å": {"Sb–S": 2.41, "Sr–S": 2.91}, "neighbours": {"Sr": "7 S (5 at 2.91 to 3.13 and 2 at 3.60 to 3.74 Å)", "Sb1": "6 S (2 at 2.47, 2 at 2.86 and 2 at 2.95 Å, the nearest two 91° apart)", "Sb2": "4 S (1 at 2.41, 2 at 2.47 and 1 at 3.24 Å) [SbS₃ trigonal pyramid]", "S1": "2 Sb at 2.41 and 3.24 Å and 2 Sr at 2.91 Å", "S2": "2 Sb at 2.47 and 2.95 Å and 4 Sr (2 at 2.97 to 3.13 and 2 at 3.60 to 3.74 Å)", "S3": "2 Sb at 2.47 and 2.86 Å and 2 Sr at 2.97 and 3.06 Å"}, "shortest_distances_of_other_pairs_Å": {"Sr–Sr": 3.96}, "lowest_mixture_of_other_formulas": [{"formula": "Sr3Sb4S9", "space_group": "Pna2_1", "share_of_atoms": 0.889, "formation_energy_eV_per_atom": -1.166, "structure_is_from": "the Materials Project"}, {"formula": "SrS", "space_group": "Fm-3m", "share_of_atoms": 0.111, "formation_energy_eV_per_atom": -2.489, "structure_is_from": "the Materials Project"}], "energy_above_that_mixture_meV_per_atom": 115}, "notes_on_the_results": {"notes": ["Through its 7 S, Sr shares faces with 1 Sr and 2 Sb, edges with 2 Sr and 2 Sb, and corners with 7 Sr and 4 Sb. Through its 6 S, Sb1 shares faces with 4 Sr, edges with 4 Sr, and corners with 6 Sb (Sb–S–Sb 113 to 157°). Through its 4 S, Sb2 shares corners with 8 Sr and 4 Sb (Sb–S–Sb 113 to 141°).", "Another structure of this formula, one built by analogy with a form of Ca₂Sb₂S₅, in space group P2_1/c, lies 113 meV per atom below the crystal. That structure has a formation energy of −1.311 eV per atom and 28.0 Å³ per atom, and is listed with 36 atoms in its primitive cell. On its own mesh of k-points, that structure's gap is 2.2 eV in r²SCAN+rVV10.", "No moments survive from a start with parallel spins.", "The band gap is indirect, from Γ to the zone-boundary point k = (1, 0, 0). The least direct gap lies at Γ. Here k is in the reciprocal axes of the conventional cell."], "on_the_method": {"known_error": "On compounds with a large volume per atom in our tests, it missed measured formation enthalpies by 0.06 eV per atom and volumes by 1.7% on average. Its competing phases and elements may have used any of our builds. Put on one zero, their energies agreed within 0.13 meV per atom in nine of ten, but about one magnetic run in fifty ended in another state."}}, "run_times": {"relaxation_and_ground_state": ["The learned potential PET-MAD, first guess at the structure, which DFT may not use (18 atoms): 11 s on 4 vCPUs (Intel Xeon).", "r²SCAN+rVV10 single point, 2 runs (18 atoms): 26 s (32 k-points) and 46 s (3×3×3 k-mesh, spin-polarised) on 4 vCPUs (Intel Xeon).", "r²SCAN+rVV10 single point (18 atoms, 75 k-points): 13 s on 16 vCPUs (AMD EPYC).", "r²SCAN+rVV10 relaxation (18 atoms, 36 k-points, 8 steps): 30 s on 16 vCPUs (Intel Xeon).", "r²SCAN+rVV10 single point with band energies, 2 runs (18 atoms, 48 k-points): 12 s (bands at 16 k-points) and 21 s (bands at 77 k-points) on 16 vCPUs (AMD EPYC).", "r²SCAN+rVV10+SOC single point with band energies (18 atoms, 32 k-points, bands at 10 k-points): 43 s on 16 vCPUs (Intel Xeon).", "r²SCAN+rVV10+SOC single point with band energies (18 atoms, 32 k-points, with a search for the band edges over many further k-points): 52 s on 16 vCPUs (Intel Xeon).", "Together these used 51 vCPU-minutes."]}}